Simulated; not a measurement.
{"formula": "Cs2MnZrS4", "space_group": "Fddd", "property": "band gap", "method": {"name": "HSE06, without phonons or spin–orbit coupling", "program": "dft", "known_error": "In our tests on eight chalcogenides of divalent manganese, HSE06 missed the measured gap by 0.3 eV on average, and was about 1 eV too narrow in the one oxide."}, "notes": ["Whether the gap is direct is judged in the zone of the magnetic cell, which is twice as large as the crystal's primitive cell and folds its bands.", "Excitations within a partly filled d shell can absorb light far below this gap.", "The remaining notes are on the crystal's structure and ground state.", "r²SCAN+rVV10 can choose the wrong magnetic order, or give one to a crystal that really has none."], "values": {"band_gap_eV": 2.81, "gap_type": "indirect", "least_direct_gap_eV": 3.25}, "structure": {"origin_choice": 2, "cell": {"a": 6.082, "b": 13.933, "c": 24.8}, "sites": [["Cs", "16g", 0.125, 0.125, 0.4477], ["Mn", "8a", 0.125, 0.125, 0.125], ["Zr", "8b", 0.125, 0.125, 0.625], ["S", "32h", 0.1261, 0.2787, 0.3226]], "relaxed_in": "r²SCAN+rVV10", "starting_structure": "a calculated one from the Alexandria database"}, "ground_state": {"method": "r²SCAN+rVV10", "program": "dft", "energy_above_hull_meV_per_atom": 83, "band_gap_eV": 1.78, "magnetic_order": "antiferromagnetic"}, "run_times": {"this_property": ["HSE06 single point with band energies (32 atoms, 6 k-points, bands at 7 k-points, spin-polarised): 1.7 min on 32 vCPUs (Intel Xeon)."]}}